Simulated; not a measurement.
{"film": "hydrogenated amorphous silicon, with 10% H", "gas": "Ne", "method": "Plane-wave PAW DFT in VASP 6.6.1, at Γ, in fixed periodic cells with one neutral molecule or atom of the gas. The learned potential PET-MAD-S 1.6, with D3, proposed the sites and paths, and chose the optimiser's steps. Any structure here was then relaxed on r²SCAN+rVV10's own forces, with a cutoff of 400 eV and VASP's standard PAW datasets for most non-metals. Those settings also gave the vibrations, and leave multiple bonds such as N₂'s about 1% too long. Energies are single points at those structures, with more accurate datasets and a cutoff of 600 eV, in r²SCAN+rVV10, rev-vdW-DF2, PBE0-D3(BJ) and r²SCAN. The last lacks long-range dispersion, and any of them may prefer another site or path than the first's. Spin is assumed to be absent. Energies have no zero-point or thermal term, unless they say so.", "cells": "The film is modelled by 6 periodic cells, with no surface, which were chosen from 20 for a low energy, a wide gap and few dangling bonds. First learned NEP potentials quenched them from the melt at a median of about 20 K/ps and a chosen density, with springs against gas molecules, and the learned PET-MAD-S 1.6 annealed those. r²SCAN, in an earlier build of our DFT code, then aged each by keeping whichever of over 100 local disturbances lowered it, and r²SCAN+rVV10 relaxed it to zero stress. This case tried 5 of them, with their atoms relaxed again in VASP.", "check_against_measurements": "This case has no verdict of its own. r²SCAN+rVV10's medians, with zero-point energy, were compared with measurements by marks that were set beforehand. For He, Ne, H₂, O₂, Ar and N₂ in plain, melt-quenched amorphous SiO₂ they're 0.07 eV from silica glass's heats of solution on average, and five bind too strongly. That passes the mark of 0.1 eV, but is 64% of their mean size, so it shows little more than that they're small. SiO₂ of ordinary density that was built by bond switching does the same.", "known_errors": "These are in r²SCAN+rVV10, with percentages of the values' mean size. A case's cells scatter by 0.12 eV (33%) on average, as a standard deviation, so a median of five is itself rough. In cells of 22 films, nearly all of light elements, eight k-points, relaxing at the final settings, or single points in a second code (our DFT code) each moved the value by at most 0.006 eV (under 2%) on average, as did eight copies of the cell with one molecule, in the learned potential. A harder search from another seed found a site more than 0.05 eV lower in 1 of 30 cells, by 0.38 eV (57% of that one).", "film_alone": {"atoms_in_a_cell": {"H": 12, "Si": 108}, "density_g_per_cm3": 2.16, "median_gap_at_Γ_eV": {"r²SCAN+rVV10": 1.17, "rev-vdW-DF2": 1.01, "PBE0-D3(BJ)": 2.23, "r²SCAN": 1.18}}, "definitions": "A cell's energy of solution is that of moving one molecule or atom from the vacuum to the lowest site found in that cell, and is negative where it binds. The gas has to stay whole, with no new covalent bond, though it may bind to a metal's ion, and H₂O, NH₃, HF and H₂ to any cation. The potential relaxed it from dozens of starts in each cell, and r²SCAN+rVV10 from the lowest few of those. A real film also has rare sites that cells so small lack, which could hold the first of a gas more tightly. The gas's vibrations are harmonic, with the film held. One whose force constant is negative or under 0.05 eV/Å² is listed as soft, and is raised to that wherever it's used. The film's strain energy is that of its atoms as they stand, with the gas taken away, minus the relaxed film's. Two of the film's atoms count as bonded up to 0.33 Å beyond their covalent radii's sum, but not a metal to a metal, Si or Ge, nor two cations that only share an edge. A bond is listed as broken or made only if their distance also changes by more than 0.5 Å.", "cells_with_a_value": 5, "median_energy_of_solution_eV": {"r²SCAN+rVV10": -0.05, "rev-vdW-DF2": 0.02, "PBE0-D3(BJ)": 0.03, "r²SCAN": 0.04}, "methods_with_dispersion_agree": {"on_the_sign": false, "spread_eV": 0.08}, "r²SCAN+rVV10's_median_with_the_gas's_zero-point_energy_eV": -0.03, "by_cell": {"cell 1": {"energy_above_the_free_gas_eV": {"r²SCAN+rVV10": -0.06, "rev-vdW-DF2": 0.02, "PBE0-D3(BJ)": 0.01, "r²SCAN": 0.03}, "r²SCAN+rVV10": {"zero-point_energy_above_the_free_gas's_eV": 0.01, "gas's_wavenumbers_per_cm": [40, 50, 140], "nearest_contacts_Å": "Ne···H 2.35, Ne···H 2.65, Ne···H 2.69, Ne···Si 2.98, Ne···H 3.42, Ne···Si 3.59", "gas's_Bader_charge": -0.04, "from_its_centre_to_the_untouched_film's_nearest_atom_Å": 2.27, "film's_largest_move_Å": "H 0.09", "film's_strain_energy_eV": 0.01, "film's_bonds_changed": "none", "film's_atoms_within_4_Å_of_that_centre": "H -1.95 -0.67 -1.12; H 0.28 -1.08 -2.41; H -2.06 -1.19 1.25; Si 2.47 0.66 1.53; H -0.17 -3.05 1.56; Si -1.48 2.92 -1.49; Si -3.42 -0.40 -1.04; Si -2.10 2.80 0.84; Si 1.01 0.84 3.36; Si 2.66 2.44 -0.07; H 2.97 0.32 -2.24; Si -0.47 -0.76 -3.66; Si -2.46 -1.00 2.68; Si 0.79 3.51 -1.21; Si -0.56 2.63 2.71; H 1.77 -3.49 -0.67; Si 3.46 -1.40 1.40; Si -0.46 -0.91 3.86"}}, "cell 2": {"energy_above_the_free_gas_eV": {"r²SCAN+rVV10": 0.08, "rev-vdW-DF2": 0.16, "PBE0-D3(BJ)": 0.17, "r²SCAN": 0.19}, "r²SCAN+rVV10": {"zero-point_energy_above_the_free_gas's_eV": 0.02, "gas's_wavenumbers_per_cm": [60, 100, 180], "nearest_contacts_Å": "Ne···Si 2.96, Ne···Si 2.98, Ne···Si 3.09, Ne···Si 3.22, Ne···Si 3.22, Ne···Si 3.24", "gas's_Bader_charge": -0.06, "from_its_centre_to_the_untouched_film's_nearest_atom_Å": 2.9, "film's_largest_move_Å": "H 0.09", "film's_strain_energy_eV": 0.02, "film's_bonds_changed": "none", "film's_atoms_within_4_Å_of_that_centre": "Si 1.39 1.32 -2.25; Si -1.10 -0.25 2.76; Si 1.22 -1.14 -2.60; Si 1.72 -2.61 -0.77; Si -1.37 -2.34 1.74; Si -2.11 1.65 1.81; Si 1.86 2.38 1.51; Si -2.31 0.66 -2.38; Si -0.71 2.30 -2.42; Si -3.26 1.21 -0.27; Si -0.42 3.23 1.35; Si 0.04 -3.66 0.39; Si -1.04 -1.04 -3.41; Si 3.49 0.52 1.18; Si 2.24 2.89 -0.74; Si 3.20 -1.79 0.83"}}, "cell 3": {"energy_above_the_free_gas_eV": {"r²SCAN+rVV10": -0.15, "rev-vdW-DF2": -0.11, "PBE0-D3(BJ)": -0.08, "r²SCAN": -0.05}, "r²SCAN+rVV10": {"zero-point_energy_above_the_free_gas's_eV": 0.01, "gas's_wavenumbers_per_cm": ["soft", 50, 80], "nearest_contacts_Å": "Ne···H 2.62, Ne···H 2.82, Ne···H 3.06, Ne···H 3.33, Ne···Si 3.38, Ne···H 3.49", "gas's_Bader_charge": -0.03, "from_its_centre_to_the_untouched_film's_nearest_atom_Å": 2.6, "film's_largest_move_Å": "H 0.02", "film's_strain_energy_eV": 0.0, "film's_bonds_changed": "none", "film's_atoms_within_4_Å_of_that_centre": "H -0.67 -2.40 0.81; H -1.99 0.62 1.91; H -0.43 -1.54 -2.61; H 1.43 -2.21 2.03; Si 2.67 1.39 -1.54; H -2.23 -2.16 -1.59; H -2.99 -1.11 1.64; Si 0.89 2.44 -2.60; Si 0.40 2.38 2.94; Si -1.41 2.93 -1.99; Si -0.75 -0.57 -3.69; H -3.80 0.63 0.39; Si 2.85 -2.14 1.55; Si -1.90 1.68 2.95; Si -0.98 -3.84 0.55"}}, "cell 4": {"energy_above_the_free_gas_eV": {"r²SCAN+rVV10": -0.05, "rev-vdW-DF2": 0.02, "PBE0-D3(BJ)": 0.03, "r²SCAN": 0.04}, "r²SCAN+rVV10": {"zero-point_energy_above_the_free_gas's_eV": 0.02, "gas's_wavenumbers_per_cm": [60, 70, 140], "nearest_contacts_Å": "Ne···H 2.36, Ne···H 2.60, Ne···H 2.76, Ne···H 2.98, Ne···Si 3.18, Ne···Si 3.36", "gas's_Bader_charge": -0.04, "from_its_centre_to_the_untouched_film's_nearest_atom_Å": 2.24, "film's_largest_move_Å": "H 0.12", "film's_strain_energy_eV": 0.01, "film's_bonds_changed": "none", "film's_atoms_within_4_Å_of_that_centre": "H 0.60 0.89 -2.10; H -2.07 -1.24 0.97; H 2.53 -0.36 1.06; H -2.22 0.82 -1.82; Si -1.91 -0.82 2.40; Si 2.20 -0.27 2.52; Si 0.84 0.05 -3.31; Si 0.26 -1.40 3.11; Si -0.24 2.77 2.05; Si 1.01 -3.40 -0.54; Si 0.55 3.56 -0.16; Si 0.69 -2.27 -2.77; H 3.20 1.89 -0.83; H -2.39 -2.86 -0.87; Si -2.10 1.42 2.88; Si 0.27 -3.41 1.88"}}, "cell 5": {"energy_above_the_free_gas_eV": {"r²SCAN+rVV10": 0.15, "rev-vdW-DF2": 0.23, "PBE0-D3(BJ)": 0.35, "r²SCAN": 0.25}, "r²SCAN+rVV10": {"zero-point_energy_above_the_free_gas's_eV": 0.01, "gas's_wavenumbers_per_cm": [40, 70, 100], "nearest_contacts_Å": "Ne···H 2.41, Ne···H 2.45, Ne···H 2.62, Ne···H 2.63, Ne···H 2.74, Ne···H 2.94", "gas's_Bader_charge": -0.04, "from_its_centre_to_the_untouched_film's_nearest_atom_Å": 2.47, "film's_largest_move_Å": "H 1.48", "film's_strain_energy_eV": 0.23, "part_of_that_which_stays_once_the_film_is_relaxed_without_the_gas_eV": 0.23, "film's_bonds_changed": {"broken": {"Si–Si": 2}, "made": {"Si–H": 1, "Si–Si": 1}}, "film's_atoms_within_4_Å_of_that_centre": "H 0.50 -2.21 0.84; H 0.04 1.57 1.89; H 0.46 2.57 -0.17; H -1.90 -1.56 -0.93; H 2.65 0.53 -0.48; H -1.80 -1.27 1.94; H -2.45 2.03 0.12; H 3.06 -1.32 -0.08; Si -0.40 1.07 -3.22; Si 0.55 3.63 -1.23; Si 0.75 -3.60 1.32; Si -3.17 -1.52 -1.73; Si -0.03 2.60 2.96; Si 3.52 1.66 -0.91"}}}, "run_times": ["r²SCAN+rVV10 relaxation and vibrations of the free gas, in VASP (1 atoms): 50 s on 16 vCPUs (AMD EPYC).", "single points in r²SCAN+rVV10, then rev-vdW-DF2, then r²SCAN, then PBE0-D3(BJ), in VASP, 16 runs (1 to 121 atoms): 209 to 4,076 s each on 16 vCPUs (AMD EPYC, Intel Xeon).", "r²SCAN+rVV10 relaxation of the film alone, in VASP, 8 runs (120 atoms): 241 to 515 s each on 16 vCPUs (AMD EPYC, Intel Xeon).", "the search for sites and paths with the learned potential PET-MAD-S 1.6, 5 runs (121 atoms): 649 to 1,893 s each on 16 vCPUs (AMD EPYC, Intel Xeon).", "r²SCAN+rVV10 relaxation of the gas at a site, in VASP, 15 runs (121 atoms): 199 to 930 s each on 16 vCPUs (AMD EPYC, Intel Xeon).", "r²SCAN+rVV10 search for the saddle at a top, in VASP, 20 runs (121 atoms): 457 to 2,181 s each on 16 vCPUs (AMD EPYC, Intel Xeon).", "r²SCAN+rVV10 relaxations from both sides of the highest top, in VASP, 5 runs (121 atoms): 1,731 to 3,128 s each on 16 vCPUs (AMD EPYC, Intel Xeon).", "single points in r²SCAN+rVV10, in VASP, 10 runs (120 atoms): 348 to 667 s each on 16 vCPUs (AMD EPYC, Intel Xeon).", "r²SCAN+rVV10 vibrations of the gas in the held film, in VASP, 10 runs (121 atoms): 508 to 1,147 s each on 16 vCPUs (AMD EPYC, Intel Xeon)."]}